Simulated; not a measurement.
{"material": "V(110) on Sc₂O₃(110) (bixbyite structure)", "family": "metal films on oxides and halides", "design": {"metal": "V(110)", "substrate": "Sc2O3(110)"}, "interface": "V(110) on Sc₂O₃(110) (bixbyite structure)", "metal_structure": "bcc", "model": "A clean film on a clean face, at 0 K. It is strained to a common cell with at least six of its atoms to a layer, and never to a smaller one or a multiple of that, even where the two lattices match, so it usually meets the face at many different sites. The work of adhesion is the work to part them, or twice the metal's surface energy if that is less. The contact angle follows from it by the Young–Dupré equation.", "method": "r²SCAN+rVV10 with PAW at 450 eV, in the DFT code. The learned potential PET-MAD searched for the face's reconstruction and the film's placing, and DFT relaxed the lowest that it found, with the ceramic's lower half held and the film's outer layers rigid. There is no dipole correction. Each material's crystal and surface energy, and an insulator's band edges, were calculated once beforehand, and aren't among this design's timed runs.", "check_against_measurements": {"summary": "The work of adhesion was compared with published wetting, mostly read at second hand (Harding 1970, Ogino 1973, Li 1992, Gladkikh 2015, and others). Nearly all is of liquid drops, whose works were divided by 0.78, the median ratio of the liquids' measured tensions to the calculated surface energies. On 46 pairs, changes were 0.73 J/m² off, against 0.84 for predicting none, but changes of substrate alone were no better than predicting none, and Fe, Co and Ni on silica came out about 1 J/m² too low. So the least change is supported only for a change of metal. A single contact angle, fitted to all pairs, does better, at 0.60. Pairs that reacted in the laboratory were left out, though some are allowed here, such as Ti on MgO. The angle was not scored, and the height and the barrier are unchecked. Three pairs that were found later, on Y₂O₃ and BaTiO₃, were missed by 0.4 to 0.6 J/m², and leave those figures nearly as they are. Only 16 of the listed crystals were compared, so the rest are unchecked, as are films of Sb, Bi and compounds.", "properties": {"work of adhesion": {"bar": "missed, with an error in a change of 0.73 J/m² where at most 0.45 was allowed, and 73% of signs right where 80% were needed", "least_change_taken_as_resolved": "0.8 J/m²"}}, "failed": {"a work of adhesion's change between two substrates": "an error in a change of 0.68 J/m², against a bar of 0.45 and 0.60 for predicting no change"}}, "known_limit": "The work to part is the strained film's, while the metal's surface energy is the unstrained one. The contact angle, the cap on the work of adhesion and any interface energy therefore mix the two, and may be biased where the strain changes the film's area by over 5%, as it does in this cell. The size of that bias wasn't calculated.", "work_of_adhesion_J_per_m2": 2.0, "work_to_part_J_per_m2": 2.0, "work_to_part_before_sides_relax_J_per_m2": 3.22, "work_to_part_by_PET_MAD_J_per_m2": 1.87, "given_back_as_sides_relax_J_per_m2": {"film": 0.6, "ceramic": 0.62}, "contact_angle_degrees": 108, "metal_surface_energy_J_per_m2": 2.92, "ceramic_surface_energy_mean_of_both_faces_J_per_m2": 1.65, "first_layer_above_highest_ceramic_atom_angstrom": 1.66, "first_layer_to_nearest_ceramic_atom": {"V–Sc": {"least_angstrom": 2.7, "mean_angstrom": 2.93, "film_atoms": 12, "film_atoms_near_the_least": 8, "near_means_within_angstrom": 0.35}, "V–O": {"least_angstrom": 1.98, "mean_angstrom": 2.52, "film_atoms": 12, "film_atoms_near_the_least": 7, "near_means_within_angstrom": 0.35}}, "in_the_top_angstrom_of_a_cell_of_the_bare_face": "6 O and 4 Sc", "area_angstrom2": 68.1, "film_principal_strains": [-0.0481, -0.0481], "angle_as_laid_between_film_shortest_in_plane_bond_and_face_shortest_repeat_degrees": 15.8, "k_mesh": [3, 3, 1], "electron_barrier_with_HSE06_edges_eV": 1.4, "ceramic_HSE06_gap_on_its_mesh_eV": 5.7, "barrier_range_over_the_middle_atoms_eV": 0.34, "barrier_definition": "The bulk's HSE06 conduction edge, lined up on the electrostatic potential at the slab's middle atoms, less the slab's r²SCAN+rVV10 Fermi level. The range is the span of those atoms' line-ups. That span is between single sites of a thin, relaxed slab, and isn't the mean's error. In 173 test designs the innermost atoms alone moved the mean by at most about 0.25 eV.", "bulk_HSE06_and_r2SCAN_edges_seconds_on_16_CPUs": 738, "structure_relaxed_by_PET_MAD": {"cell_angstrom": [[-2.833, 8.012, 0.0], [-8.498, 0.0, 0.0], [0.0, 0.0, 32.136]], "elements": ["Sc", "O", "O", "O", "Sc", "Sc", "O", "O", "O", "Sc", "O", "Sc", "O", "O", "Sc", "Sc", "O", "O", "Sc", "O", "Sc", "O", "O", "O", "Sc", "Sc", "O", "O", "O", "Sc", "O", "Sc", "O", "O", "Sc", "Sc", "O", "O", "Sc", "O", "Sc", "O", "O", "O", "Sc", "Sc", "O", "O", "O", "Sc", "O", "Sc", "O", "O", "Sc", "Sc", "O", "O", "Sc", "O", "Sc", "O", "O", "O", "Sc", "Sc", "O", "O", "O", "Sc", "O", "Sc", "O", "O", "Sc", "Sc", "O", "O", "Sc", "O", "V", "V", "V", "V", "V", "V", "V", "V", "V", "V", "V", "V", "V", "V", "V", "V", "V", "V", "V", "V", "V", "V", "V", "V", "V", "V", "V", "V", "V", "V", "V", "V", "V", "V", "V", "V", "V", "V", "V", "V", "V", "V", "V", "V", "V", "V", "V", "V"], "positions_angstrom": [[-7.443, 5.086, 5.617], [-3.142, 1.201, 5.5], [-3.72, 6.732, 5.508], [-8.065, 7.026, 5.58], [-4.467, 2.662, 5.794], [-10.151, 6.725, 5.796], [-7.642, 0.672, 5.874], [-9.337, 4.728, 5.83], [-6.386, 3.327, 5.669], [-1.221, 0.722, 5.96], [-3.653, 3.979, 7.0], [-6.903, 7.855, 7.01], [-6.36, 5.746, 7.156], [-9.188, 2.316, 7.304], [-4.261, 5.977, 7.326], [-7.137, 2.012, 7.245], [-5.024, 1.665, 7.42], [-2.196, 6.198, 7.683], [-1.625, 4.112, 7.621], [-4.843, 7.965, 7.674], [-4.477, 3.147, 8.888], [-7.681, 0.73, 8.933], [-7.677, 7.304, 8.915], [-6.605, 3.238, 8.996], [-6.884, 5.288, 9.134], [-1.202, 1.279, 9.107], [-8.908, 4.862, 9.195], [-4.722, 5.174, 9.267], [-2.437, 3.002, 9.269], [-9.705, 6.878, 9.362], [-2.162, 0.096, 10.507], [-6.889, 1.864, 10.559], [-4.737, 2.042, 10.587], [-2.42, 5.863, 10.77], [-7.082, 8.01, 10.808], [-1.422, 4.009, 10.836], [-8.91, 2.149, 10.91], [-6.601, 5.97, 11.083], [-4.452, 6.153, 11.085], [-9.168, 7.912, 11.157], [-1.622, 1.153, 12.302], [-8.91, 4.985, 12.466], [-6.601, 2.834, 12.429], [-2.431, 3.147, 12.505], [-10.106, 6.722, 12.539], [-4.45, 2.718, 12.562], [-4.741, 4.775, 12.678], [-3.658, 0.732, 12.747], [-3.642, 7.294, 12.746], [-6.882, 4.883, 12.825], [-9.28, 8.0, 13.985], [-9.733, 3.866, 14.081], [-0.724, 1.802, 14.086], [-6.323, 6.322, 14.284], [-7.102, 1.995, 14.225], [-4.242, 6.011, 14.26], [-2.169, 5.68, 14.406], [-5.01, 2.233, 14.636], [-4.448, 0.152, 14.535], [-7.676, 3.984, 14.744], [-10.114, 7.15, 15.76], [-4.808, 4.702, 15.95], [-2.023, 3.319, 15.988], [-3.784, 7.267, 15.889], [-1.264, 1.294, 16.063], [-6.833, 5.298, 16.096], [-3.284, 0.898, 16.199], [-7.626, 1.142, 16.07], [-8.081, 6.979, 16.232], [-4.023, 2.852, 16.376], [-7.646, 4.169, 17.714], [-3.986, 5.904, 17.41], [-10.432, 6.202, 17.619], [-5.275, 1.903, 17.951], [-1.233, 4.206, 17.805], [-7.134, 7.982, 17.75], [-5.927, 6.31, 17.846], [-0.919, 2.048, 18.147], [-7.243, 2.216, 17.642], [-3.376, 3.852, 18.39], [-11.394, 9.795, 19.987], [-13.687, 10.489, 19.79], [-16.191, 11.074, 19.715], [-18.568, 12.008, 19.829], [-12.326, 12.564, 20.512], [-14.746, 13.037, 20.045], [-17.117, 13.988, 19.768], [-19.429, 14.6, 20.316], [-13.246, 14.945, 19.503], [-15.566, 15.808, 20.094], [-15.061, 8.592, 20.41], [-17.531, 9.1, 19.946], [-10.888, 8.455, 22.197], [-13.216, 9.168, 22.279], [-15.678, 9.874, 22.281], [-18.005, 10.5, 22.152], [-11.822, 11.122, 22.312], [-14.258, 11.784, 22.255], [-16.593, 12.484, 22.145], [-18.892, 13.17, 22.337], [-12.84, 13.863, 22.362], [-15.176, 14.471, 22.221], [-17.465, 15.169, 22.342], [-19.871, 15.885, 22.354], [-11.378, 9.815, 24.532], [-13.739, 10.483, 24.532], [-16.1, 11.151, 24.532], [-18.46, 11.818, 24.532], [-12.323, 12.486, 24.532], [-14.683, 13.154, 24.532], [-17.044, 13.821, 24.532], [-19.405, 14.489, 24.532], [-13.267, 15.157, 24.532], [-15.628, 15.824, 24.532], [-15.155, 8.48, 24.532], [-17.516, 9.148, 24.532], [-10.906, 8.48, 26.636], [-13.267, 9.148, 26.636], [-15.628, 9.815, 26.636], [-17.988, 10.483, 26.636], [-11.85, 11.151, 26.636], [-14.211, 11.818, 26.636], [-16.572, 12.486, 26.636], [-18.932, 13.154, 26.636], [-12.795, 13.821, 26.636], [-15.155, 14.489, 26.636], [-17.516, 15.157, 26.636], [-19.877, 15.824, 26.636]]}, "structure_relaxed_by_DFT": {"cell_angstrom": [[-2.833, 8.012, 0.0], [-8.498, 0.0, 0.0], [0.0, 0.0, 32.136]], "elements": ["Sc", "O", "O", "O", "Sc", "Sc", "O", "O", "O", "Sc", "O", "Sc", "O", "O", "Sc", "Sc", "O", "O", "Sc", "O", "Sc", "O", "O", "O", "Sc", "Sc", "O", "O", "O", "Sc", "O", "Sc", "O", "O", "Sc", "Sc", "O", "O", "Sc", "O", "Sc", "O", "O", "O", "Sc", "Sc", "O", "O", "O", "Sc", "O", "Sc", "O", "O", "Sc", "Sc", "O", "O", "Sc", "O", "Sc", "O", "O", "O", "Sc", "Sc", "O", "O", "O", "Sc", "O", "Sc", "O", "O", "Sc", "Sc", "O", "O", "Sc", "O", "V", "V", "V", "V", "V", "V", "V", "V", "V", "V", "V", "V", "V", "V", "V", "V", "V", "V", "V", "V", "V", "V", "V", "V", "V", "V", "V", "V", "V", "V", "V", "V", "V", "V", "V", "V", "V", "V", "V", "V", "V", "V", "V", "V", "V", "V", "V", "V"], "positions_angstrom": [[-7.443, 5.086, 5.617], [-3.142, 1.201, 5.5], [-3.72, 6.732, 5.508], [-8.065, 7.026, 5.58], [-4.467, 2.662, 5.794], [-10.151, 6.725, 5.796], [-7.642, 0.672, 5.874], [-9.337, 4.728, 5.83], [-6.386, 3.327, 5.669], [-1.221, 0.722, 5.96], [-3.653, 3.979, 7.0], [-6.903, 7.855, 7.01], [-6.36, 5.746, 7.156], [-9.188, 2.316, 7.304], [-4.261, 5.977, 7.326], [-7.137, 2.012, 7.245], [-5.024, 1.665, 7.42], [-2.196, 6.198, 7.683], [-1.625, 4.112, 7.621], [-4.843, 7.965, 7.674], [-4.477, 3.147, 8.888], [-7.681, 0.73, 8.933], [-7.677, 7.304, 8.915], [-6.605, 3.238, 8.996], [-6.884, 5.288, 9.134], [-1.202, 1.279, 9.107], [-8.908, 4.862, 9.195], [-4.722, 5.174, 9.267], [-2.437, 3.002, 9.269], [-9.705, 6.878, 9.362], [-2.162, 0.096, 10.507], [-6.889, 1.864, 10.559], [-4.737, 2.042, 10.587], [-2.42, 5.863, 10.77], [-7.082, 8.01, 10.808], [-1.422, 4.009, 10.836], [-8.91, 2.149, 10.91], [-6.601, 5.97, 11.083], [-4.452, 6.153, 11.085], [-9.168, 7.912, 11.157], [-1.631, 1.153, 12.319], [-8.906, 4.989, 12.437], [-6.608, 2.832, 12.406], [-2.436, 3.15, 12.488], [-10.111, 6.717, 12.559], [-4.455, 2.717, 12.582], [-4.739, 4.775, 12.664], [-3.658, 0.723, 12.733], [-3.644, 7.293, 12.733], [-6.882, 4.88, 12.842], [-9.29, 8.005, 13.966], [-9.721, 3.86, 14.086], [-0.719, 1.797, 14.065], [-6.323, 6.331, 14.266], [-7.102, 1.994, 14.228], [-4.245, 6.016, 14.278], [-2.168, 5.679, 14.391], [-5.01, 2.237, 14.597], [-4.455, 0.149, 14.549], [-7.676, 3.988, 14.707], [-10.124, 7.153, 15.777], [-4.802, 4.708, 15.913], [-2.005, 3.33, 15.955], [-3.788, 7.27, 15.879], [-1.265, 1.301, 16.087], [-6.835, 5.31, 16.112], [-3.285, 0.896, 16.157], [-7.628, 1.149, 16.054], [-8.092, 6.988, 16.209], [-4.008, 2.865, 16.374], [-7.636, 4.154, 17.664], [-3.997, 5.892, 17.413], [-10.433, 6.196, 17.606], [-5.25, 1.949, 17.84], [-1.223, 4.211, 17.816], [-7.135, 8.004, 17.762], [-5.946, 6.304, 17.795], [-0.93, 2.068, 18.07], [-7.232, 2.191, 17.649], [-3.405, 3.858, 18.315], [-11.416, 9.784, 19.944], [-13.692, 10.472, 19.721], [-16.173, 11.052, 19.686], [-18.581, 12.027, 19.804], [-12.346, 12.468, 20.514], [-14.767, 12.998, 20.021], [-17.149, 14.01, 19.75], [-19.46, 14.594, 20.282], [-13.245, 14.914, 19.517], [-15.521, 15.773, 20.118], [-15.039, 8.598, 20.386], [-17.541, 9.103, 19.977], [-10.869, 8.451, 22.166], [-13.185, 9.165, 22.265], [-15.671, 9.877, 22.285], [-17.987, 10.51, 22.13], [-11.779, 11.111, 22.35], [-14.257, 11.767, 22.229], [-16.594, 12.486, 22.103], [-18.911, 13.191, 22.299], [-12.845, 13.835, 22.34], [-15.177, 14.453, 22.243], [-17.458, 15.194, 22.329], [-19.868, 15.879, 22.334], [-11.368, 9.82, 24.486], [-13.729, 10.488, 24.486], [-16.09, 11.155, 24.486], [-18.45, 11.823, 24.486], [-12.312, 12.491, 24.486], [-14.673, 13.158, 24.486], [-17.034, 13.826, 24.486], [-19.394, 14.494, 24.486], [-13.257, 15.161, 24.486], [-15.617, 15.829, 24.486], [-15.145, 8.484, 24.486], [-17.506, 9.152, 24.486], [-10.896, 8.484, 26.59], [-13.257, 9.152, 26.59], [-15.617, 9.82, 26.59], [-17.978, 10.488, 26.59], [-11.84, 11.155, 26.59], [-14.201, 11.823, 26.59], [-16.562, 12.491, 26.59], [-18.922, 13.158, 26.59], [-12.784, 13.826, 26.59], [-15.145, 14.494, 26.59], [-17.506, 15.161, 26.59], [-19.866, 15.829, 26.59]]}, "notes_on_the_results": {"warnings": ["The ceramic's top, from which the height is taken, is at its highest O, and 0.25 Å above the bare face's. Of the atoms in its outer 1 Å, 3 of 6 O have risen by 0.15 to 0.25 Å, 2 of 4 Sc have risen by 0.15 to 0.17 Å and 1 of 4 Sc has sunk by 0.16 Å. The rest have kept their heights within 0.1 Å."]}, "run_times": ["search of a film's placings with PET-MAD (128 atoms): 104 s on 16 vCPUs (AMD EPYC).", "r²SCAN+rVV10 relaxation of a slab, 5 runs (48 to 128 atoms): 98 to 714 s each on 16 vCPUs (AMD EPYC, Intel Xeon).", "r²SCAN+rVV10 levels of a slab (128 atoms): 90 s on 16 vCPUs (AMD EPYC)."]}